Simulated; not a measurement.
{"formula": "CaLaIn2", "space_group": "P4/mmm", "property": "electric field gradients and quadrupole couplings", "method": {"name": "r²SCAN", "program": "dft", "known_error": "In our tests on 74 crystals, 83 quadrupole couplings of various elements lay typically 10% from the measured ones, and within 25% four times in five, though small ones can be far off."}, "notes": ["The gradients are for atoms at rest. Vzz is the tensor's principal value of largest size. A coupling is the size of eQVzz/h, for the isotope's tabulated quadrupole moment Q (Stone, IAEA, INDC(NDS)-0833, 2021).", "Spin–orbit coupling is left out, which can move the gradients at and beside In. In our tests it moved some heavy elements' by next to nothing, and Bi's in Bi₂Se₃ by over half."], "caution": "Some of these results are doubtful; see the notes after them.", "values": {"sites": {"Ca": {"Vzz_1e21_V_per_m2": 0.63, "asymmetry": 0.0, "isotope": "43Ca", "quadrupole_coupling_size_MHz": 0.618, "highest_NQR_line_MHz": 0.132}, "La": {"Vzz_1e21_V_per_m2": -6.72, "asymmetry": 0.0, "isotope": "139La", "quadrupole_coupling_size_MHz": 33.5, "highest_NQR_line_MHz": 7.17}, "In": {"Vzz_1e21_V_per_m2": 4.35, "asymmetry": 0.18, "Vzz_axis": "at right angles to c", "isotope": "115In", "quadrupole_coupling_size_MHz": 81.2, "highest_NQR_line_MHz": 13.5}}}, "structure": {"cell": {"a": 5.48, "c": 4.001}, "sites": [["Ca", "1a", 0, 0, 0], ["La", "1c", 0.5, 0.5, 0], ["In", "2e", 0, 0.5, 0.5]], "relaxed_in": "r²SCAN", "starting_structure": "a calculated one from the Alexandria database"}, "ground_state": {"method": "r²SCAN", "program": "dft", "energy_above_hull_meV_per_atom": 19, "magnetic_order": "none"}, "notes_on_the_results": {"notes": ["By Löwdin's projections, In's p orbital along the axis of Vzz holds 0.76 electrons, and the two across it 0.76 each on average. These counts move charge from anions to cations, so they compare only between sites with like neighbours, and to about 0.03 electron. In our tests an imbalance of under 0.2 electron followed the gradient poorly.", "At Ca and La, a coarser mesh of k-points may change the gradient by up to a quarter, or by 0.04 × 10²¹ V/m² where it is small.", "The remaining notes are on the crystal's structure and ground state.", "Another structure of this formula, one built by analogy with a form of CaCeIn₂, in space group Fm-3m, lies 12 meV per atom below the crystal."]}, "run_times": {"this_property": ["r²SCAN single point with electric field gradients (4 atoms, 8,550 k-points): 30 s on 16 vCPUs (Intel Xeon).", "r²SCAN single point with electric field gradients (4 atoms, 3,240 k-points): 32 s on 4 vCPUs (Intel Xeon).", "r²SCAN single point (4 atoms, 1,764 k-points): 35 s on 4 vCPUs (Intel Xeon).", "Together these used 12 vCPU-minutes."]}}